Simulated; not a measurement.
{"material": "amorphous Ge₂₆As₁₇Ga₅Se₅₂", "family": "infrared chalcogenide glasses", "design": {"base": "Se", "second": "As", "second_percent": 17, "third": "Ga", "third_percent": 5, "fourth": "Ge", "fourth_percent": 26}, "nominal_atomic_percent": {"As": 17.0, "Ga": 5.0, "Ge": 26.0, "Se": 52.0}, "method": "One cell of this glass, which learned potentials quenched from the melt and DFT then relaxed. One cell's values scatter about the glass's. The melts were cooled under a load, which was chosen to bring six trial glasses near their measured densities. So fast a quench leaves more disorder than a real glass has, and the composition may really crystallise or unmix. VASP then calculated the cells in r²SCAN+rVV10 at one k-point, without spin. A cell counts as relaxed if no force is over 0.15 eV/Å. A learned potential proposes how the ions follow a strain or a field, and directions in which it slides are pinned. That can leave one cell's modulus a fifth too high. The moduli are Voigt's averages, an upper bound. Neighbours are counted within 0.4 Å of the sum of their covalent radii but not across four-membered rings, and their means are over the atoms. The mean bond length averages each kind of bond's median. The formation energy is from the elements' crystals and molecules, whose runs had their own cutoff and k-meshes, with no correction. The electrons' responses are plain r²SCAN's. The spectrum is of independent electrons on a finer mesh, with the empty bands raised by HSE06's shift. Tauc's line is fitted where α is 100,000 to 400,000 per cm. The index is at 1550 nm, from that spectrum alone. The index leaves out the defects' absorption, below the Tauc gap or under 0.25 eV in r²SCAN. A nearly gapless cell's index can be a fifth from the others'.", "check_against_measurements": {"summary": "Against measurements on chalcogenide films and glasses, this method's mean error, and its root-mean-square error in a change, were: density 3% low and 4% (32 cases, and 1 with no value); Young's modulus 14% low and 20% (32 cases); index 7% high and 11% (18 cases); dielectric constant κ 4% high and 24% (8 cases, and 2 with no value); Tauc gap 22% low and 29% (27 cases). Over amorphous materials of all sorts, they were 1% high and 2% for 50 bond lengths, and 1% high and 13% for 53 coordination numbers. Between like materials the Tauc gap did no better than predicting no change. There were too few cases to judge dielectric constant κ. No formation energy or thermal conductivity was compared.", "properties": {"density": {"bar": "met", "least_change_taken_as_resolved": "10%"}, "Young's modulus": {"bar": "missed, with an error in a change of 20%, against a bar of 13% and 44% for predicting no change", "least_change_taken_as_resolved": "22%"}, "refractive index": {"bar": "missed, with an error in a change of 11%, against a bar of 3.5% and 22% for predicting no change", "least_change_taken_as_resolved": "13%"}, "mean bond length": {"bar": "missed, with an error in a change of 2.7% among films, against a bar of 2% and 22% for predicting no change", "least_change_taken_as_resolved": "4%"}, "mean coordination number": {"bar": "missed, with an error in a change of 13% (15% among films), against a bar of 10% and 69% for predicting no change", "least_change_taken_as_resolved": "17%"}}, "failed": {"Tauc gap, between like materials": "an error in a change of 29%, against a bar of 9% and 24% for predicting no change"}}, "atoms_in_the_cell": {"As": 17, "Ga": 5, "Ge": 26, "Se": 52}, "density_g_per_cm3": 4.494, "youngs_modulus_gpa": 23.792, "mean_coordination": 2.82, "mean_bond_length_angstrom": 2.425, "formation_energy_ev_per_atom": -0.165, "static_dielectric_constant": 14.193, "refractive_index": 2.963, "tauc_gap_ev": 1.286, "bulk_modulus_gpa": 15.111, "shear_modulus_gpa": 9.612, "electronic_dielectric_constant": 8.5, "hse06_gap_between_levels_at_gamma_ev": 0.818, "failures": [], "structure_from_the_learned_potential": {"cubic_cell_side_angstrom": 14.044, "positions_angstrom": {"As": [[4.444, 5.902, 2.788], [11.144, 5.148, 6.893], [11.264, 1.417, 12.831], [5.708, 10.926, 0.551], [8.06, 3.41, 3.736], [3.806, 12.573, 3.805], [13.924, 6.444, 4.881], [1.633, 13.235, 7.064], [2.56, 11.195, 2.119], [2.844, 9.206, 3.599], [4.582, 0.3, 9.795], [11.982, 7.989, 5.053], [6.66, 6.19, 11.434], [11.822, 7.409, 7.498], [4.593, 8.27, 2.126], [7.683, 3.401, 7.99], [2.627, 0.752, 4.267]], "Ga": [[10.575, 14.006, 4.701], [10.441, 2.93, 3.334], [4.255, 3.194, 7.052], [12.878, 12.822, 9.307], [6.325, 4.04, 10.098]], "Ge": [[9.935, 3.847, 11.32], [8.09, 9.272, 2.022], [11.113, 11.646, 6.919], [7.179, 0.643, 11.929], [1.525, 5.863, 13.379], [8.74, 2.216, 5.839], [9.656, 8.626, 7.867], [1.103, 7.541, 2.942], [4.078, 13.54, 13.695], [1.056, 2.073, 13.67], [4.827, 5.819, 13.006], [11.631, 10.093, 10.394], [3.608, 7.904, 10.493], [7.556, 12.585, 0.951], [9.125, 5.366, 8.206], [13.763, 12.217, 0.264], [2.759, 6.473, 7.217], [0.754, 2.872, 10.209], [10.515, 6.398, 3.742], [3.474, 10.017, 7.502], [11.879, 9.672, 2.419], [4.688, 13.972, 2.008], [4.048, 13.499, 7.523], [13.327, 9.207, 13.318], [12.247, 3.819, 8.677], [12.271, 0.381, 0.833]], "Se": [[11.831, 4.741, 2.669], [10.467, 2.381, 9.573], [0.276, 11.663, 2.604], [1.657, 10.982, 6.266], [2.492, 4.438, 6.053], [7.254, 9.254, 13.855], [10.324, 0.672, 2.328], [5.328, 11.499, 7.34], [4.644, 1.092, 5.782], [9.354, 9.717, 9.996], [1.802, 13.745, 13.179], [12.794, 10.432, 8.244], [9.975, 7.801, 1.764], [11.212, 2.156, 5.586], [6.39, 8.83, 3.643], [9.757, 6.018, 10.444], [8.665, 13.139, 12.933], [5.131, 1.452, 12.808], [11.122, 3.763, 13.352], [7.72, 3.074, 12.057], [5.932, 8.213, 10.422], [0.869, 7.762, 6.632], [3.531, 1.968, 2.412], [6.093, 4.607, 6.68], [12.207, 12.305, 4.951], [10.836, 13.536, 8.271], [5.933, 5.295, 1.024], [4.523, 8.021, 6.705], [6.95, 0.014, 9.646], [13.33, 7.767, 1.313], [9.034, 11.427, 2.46], [13.846, 1.841, 1.747], [8.381, 5.641, 4.502], [7.817, 7.229, 7.546], [6.963, 0.54, 2.057], [3.296, 7.786, 12.948], [9.273, 10.323, 6.247], [1.188, 10.448, 13.107], [3.159, 4.176, 12.683], [12.65, 8.126, 11.326], [2.873, 5.86, 9.522], [8.344, 13.928, 5.619], [12.125, 12.132, 11.467], [4.908, 11.661, 12.481], [13.84, 2.274, 7.991], [4.19, 2.71, 9.468], [11.59, 10.62, 0.127], [2.499, 9.834, 9.707], [2.142, 5.587, 1.893], [1.168, 13.232, 9.405], [13.441, 1.265, 11.857], [13.356, 4.889, 10.42]]}}, "structure_relaxed_by_dft": {"cubic_cell_side_angstrom": 14.119, "positions_angstrom": {"As": [[4.282, 5.92, 2.903], [11.126, 5.136, 6.934], [11.278, 1.443, 12.994], [5.714, 10.963, 0.571], [8.12, 3.451, 3.529], [3.799, 12.527, 3.873], [13.952, 6.439, 4.89], [1.827, 13.441, 7.152], [2.69, 11.156, 2.043], [2.574, 9.232, 3.636], [4.614, 0.36, 9.945], [12.014, 8.011, 5.118], [6.736, 6.272, 11.725], [11.898, 7.383, 7.538], [4.424, 8.297, 2.234], [7.683, 3.398, 8.141], [1.937, 0.087, 3.683]], "Ga": [[10.683, 14.074, 4.589], [10.489, 2.977, 3.306], [4.383, 3.143, 7.171], [13.043, 12.879, 9.283], [6.465, 4.194, 10.212]], "Ge": [[10.037, 3.845, 11.425], [7.955, 9.187, 2.097], [11.274, 11.69, 6.855], [7.272, 0.732, 12.104], [1.513, 5.81, 13.395], [8.71, 2.21, 5.765], [9.768, 8.626, 7.917], [0.902, 7.536, 2.861], [4.105, 13.57, 13.79], [0.916, 2.306, 13.444], [4.851, 5.887, 13.207], [11.832, 10.118, 10.421], [3.682, 7.995, 10.599], [7.618, 12.575, 0.939], [9.131, 5.346, 8.323], [14.11, 12.608, 13.854], [2.786, 6.503, 7.306], [0.739, 2.827, 10.136], [10.509, 6.389, 3.85], [3.55, 10.146, 7.613], [11.387, 9.771, 2.35], [4.711, 13.897, 2.081], [4.264, 13.686, 7.609], [13.374, 9.386, 13.565], [12.284, 3.812, 8.666], [12.436, 0.446, 0.885]], "Se": [[11.886, 4.858, 2.699], [10.537, 2.379, 9.654], [0.668, 12.483, 2.32], [1.773, 11.18, 6.352], [2.525, 4.431, 6.249], [7.167, 9.188, 13.987], [10.369, 0.739, 2.248], [5.429, 11.594, 7.493], [4.979, 1.13, 5.986], [9.551, 9.658, 10.071], [1.927, 14.055, 12.956], [12.952, 10.476, 8.232], [9.802, 7.701, 1.801], [11.304, 2.153, 5.474], [6.254, 8.84, 3.736], [9.852, 6.022, 10.54], [8.734, 13.185, 13.026], [5.24, 1.442, 13.066], [11.315, 3.815, 13.403], [7.853, 3.127, 12.296], [6.013, 8.295, 10.678], [0.934, 7.802, 6.565], [3.213, 1.611, 2.311], [6.13, 4.68, 6.799], [12.283, 12.263, 4.792], [11.051, 13.618, 8.168], [5.879, 5.34, 1.214], [4.527, 8.116, 6.798], [7.005, 0.11, 9.819], [13.222, 7.727, 1.237], [8.997, 11.332, 2.574], [13.907, 2.271, 1.484], [8.432, 5.553, 4.669], [7.876, 7.271, 7.683], [6.999, 0.398, 2.136], [3.263, 7.786, 13.045], [9.389, 10.348, 6.31], [1.334, 10.408, 13.463], [3.229, 4.163, 12.86], [12.883, 8.247, 11.517], [2.899, 5.968, 9.647], [8.508, 13.894, 5.518], [12.274, 12.193, 11.459], [4.959, 11.698, 12.56], [13.844, 2.216, 7.96], [4.21, 2.742, 9.61], [11.556, 10.78, 0.119], [2.57, 9.944, 9.811], [2.04, 5.577, 1.904], [1.261, 13.332, 9.467], [13.373, 1.255, 11.805], [13.564, 4.952, 10.253]]}}, "run_times": ["melt and quench on a learned NEP in LAMMPS, and an anneal on PET-MAD-S 1.6, 6 runs (100 atoms): 889 to 1,438 s each on 4 vCPUs (AMD EPYC).", "r²SCAN+rVV10 relaxation in VASP, 6 runs (100 atoms): 812 to 1,642 s each on 16 vCPUs (AMD EPYC).", "r²SCAN response to a field in VASP, 4 runs (100 atoms): 1,868 to 2,967 s each on 16 vCPUs (AMD EPYC).", "r²SCAN+rVV10 force constants in VASP, 4 runs (100 atoms): 605 to 856 s each on 16 vCPUs (AMD EPYC, Intel Xeon).", "r²SCAN+rVV10 elastic constants in VASP, 6 runs (100 atoms): 756 to 1,399 s each on 16 vCPUs (AMD EPYC, Intel Xeon).", "HSE06 levels in VASP, 4 runs (100 atoms): 131 to 271 s each on 16 vCPUs (AMD EPYC, Intel Xeon).", "r²SCAN optical spectrum in VASP, 4 runs (100 atoms): 372 to 784 s each on 16 vCPUs (AMD EPYC, Intel Xeon)."]}